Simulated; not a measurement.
{"formula": "BaWO4", "space_group": "P2_1/m", "property": "dielectric response", "method": {"name": "r²SCAN perturbation theory, at 0 K", "program": "dft"}, "notes": ["The indices and the reflectance, at normal incidence, hold well below the gap and above the vibrations, and the polarisability is by Clausius and Mossotti's relation. A single permittivity is a mean over directions, and the single index and the reflectance follow from the mean electronic permittivity. The principal indices are listed lowest first, and the birefringence is their spread.", "Tensors have x along a and y in the plane of a and b, and a Born tensor is that of the atom at its site's listed position, with a row for each direction of the field. An element's sites are numbered in the structure's order.", "The listed frequencies are harmonic, at Γ and transverse, with each degenerate set given once, and a negative one is imaginary. Stability away from Γ wasn't calculated.", "The values leave out spin–orbit coupling.", "The remaining notes are on the crystal's structure and ground state.", "The gap in r²SCAN is typically 20 to 30% too narrow, by our tests."], "caution": "Some of these results are doubtful; see the notes after them.", "structure": {"cell": {"a": 4.336, "b": 5.689, "c": 7.541, "beta": 105.26}, "sites": [["Ba", "2e", 0.3186, 0.25, 0.6908], ["W", "2e", 0.1696, 0.25, 0.1836], ["O", "2a", 0, 0, 0], ["O", "2e", 0.5718, 0.25, 0.167], ["O", "4f", 0.1888, 0.0237, 0.3563]], "relaxed_in": "r²SCAN", "starting_structure": "a calculated one from the Materials Project"}, "values": {"static_permittivity": null, "electronic_permittivity": 4.19, "ionic_permittivity": null, "refractive_index": 2.05, "principal_refractive_indices": [1.943, 2.042, 2.147], "birefringence": 0.204, "reflectance_below_the_gap": 0.118, "electronic_polarisability_Å3_per_formula_unit": 11.0, "static_permittivity_tensor": null, "electronic_permittivity_tensor": [[3.79, 0, -0.06], [0, 4.61, 0], [-0.06, 0, 4.16]], "born_charges_e": [{"site": "Ba", "mean": 2.88, "tensor": [[2.89, 0, -0.01], [0, 2.98, 0], [-0.1, 0, 2.78]]}, {"site": "W", "mean": 6.65, "tensor": [[5.1, 0, -0.2], [0, 8.13, 0], [-0.17, 0, 6.73]]}, {"site": "O1", "mean": -2.92, "tensor": [[-1.27, -0.33, -0.31], [-0.82, -4.32, -2.42], [-0.64, -2.1, -3.17]]}, {"site": "O2", "mean": -1.97, "tensor": [[-3.78, 0, 0.15], [0, -1.22, 0], [0.26, 0, -0.9]]}, {"site": "O3", "mean": -2.33, "tensor": [[-1.47, -0.3, 0.19], [-0.45, -2.79, 0.86], [0.32, 0.94, -2.73]]}], "infrared_active_frequencies_cm-1": [-63, 91, 103, 127, 186, 232, 232, 243, 287, 337, 352, 357, 465, 591, 657, 685, 768, 904], "permittivity_that_each_adds": null, "other_optical_frequencies_cm-1": [74, 82, 93, 142, 170, 178, 243, 303, 329, 373, 384, 459, 730, 768, 866], "highest_polar_longitudinal_frequency_cm-1": 904}, "measured": ["Measured on BaWO4 (scheelite, I41/a): highest zone-centre phonon 926 cm⁻¹ (single crystal, 300 K, Raman scattering).", "Measured on BaWO4 (scheelite, tetragonal, I41/a): highest zone-centre phonon 924 cm⁻¹ (powder, Raman).", "Measured on BaWO4 (I41/a): refractive index 1.84."], "ground_state": {"method": "r²SCAN", "program": "dft", "energy_above_hull_meV_per_atom": 85, "magnetic_order": "none"}, "notes_on_the_results": {"notes": ["The static permittivity is too unsure to count as a result. A vibration at Γ is imaginary, at 63i cm⁻¹, so in r²SCAN the crystal would distort, unless zero-point motion or heat holds it. The ions' response holds only at a minimum. Moving the atoms along the vibration at 63i cm⁻¹ would lower the space group to P2_1. From the electrons and the real vibrations alone, the static permittivity would be 27.0 along b, and from 9.61 to 18.8 in the plane of a and c, with a mean of 18.5. That leaves out a polar vibration that came out imaginary or at zero, so a real crystal's value may be far higher for a field along that vibration's dipole.", "The lowest optical vibration's kinetic energy is 88% O and 11% Ba, and the highest one's 100% O.", "By site, the lowest vibration's kinetic energy is 74% O1, 13% O3 and 11% Ba.", "The structure's symmetry forbids piezoelectricity.", "The remaining notes are on the crystal's structure and ground state.", "The crystal lies 85 meV per atom above another structure of this formula, one from the Materials Project in space group I4_1/a."], "on_the_method": {"known_error": "In our tests against measurements, in r²SCAN, electronic permittivities under 5, in transition metals' compounds, were typically 10% off (4 crystals)."}}, "run_times": {"this_property": ["r²SCAN DFPT Γ-point phonons, permittivity and Born charges with their ground state (12 atoms, 90 k-points, further k-points of its own for the field's response): 19 s on 16 vCPUs (AMD EPYC)."]}}